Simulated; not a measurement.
{"formula": "ZnAu2O4", "space_group": "I4_1/a", "property": "electronic permittivity and Born charges", "method": {"name": "HSE06 perturbation theory, with the ions held, on the structure from r²SCAN", "program": "dft", "known_error": "In our tests of HSE06 on 19 crystals without moments, the electronic permittivity was typically 2% from the measured one, and at worst 35% too low."}, "notes": ["The indices and the reflectance, at normal incidence, hold well below the gap and above the vibrations, and the polarisability is by Clausius and Mossotti's relation. A single permittivity is a mean over directions, and the single index and the reflectance follow from the mean electronic permittivity. The principal indices are listed lowest first, and the birefringence is their spread.", "Tensors have x along a and y in the plane of a and b, and a Born tensor is that of the atom at its site's listed position, with a row for each direction of the field.", "The structure's stability wasn't tested in HSE06.", "The values leave out spin–orbit coupling.", "The remaining notes are on the crystal's structure and ground state.", "The gap of an oxide of Zn, Cd, In or tetravalent Sn in r²SCAN is often half the real one."], "structure": {"origin_choice": 2, "cell": {"a": 5.663, "c": 10.441}, "sites": [["Au", "8c", 0, 0, 0], ["Zn", "4b", 0, 0.25, 0.625], ["O", "16f", 0.1947, 0.0571, 0.8411]], "relaxed_in": "r²SCAN", "starting_structure": "a guess, made by putting other elements into a structure that a learned potential had relaxed, and scaling its cell"}, "values": {"electronic_permittivity": 6.68, "refractive_index": 2.58, "principal_refractive_indices": [2.494, 2.494, 2.757], "birefringence": 0.263, "reflectance_below_the_gap": 0.195, "electronic_polarisability_Å3_per_formula_unit": 13.1, "electronic_permittivity_tensor": [[6.22, 0, 0], [0, 6.22, 0], [0, 0, 7.6]], "born_charges_e": [{"site": "Au", "mean": 2.23, "tensor": [[3.08, 0.51, -0.22], [0.38, 0.57, 0.3], [0.37, -0.3, 3.03]]}, {"site": "Zn", "mean": 2.63, "tensor": [[2.98, -0.21, 0], [0.21, 2.98, 0], [0, 0, 1.93]]}, {"site": "O", "mean": -1.77, "tensor": [[-1.52, 0.07, 0.76], [0.03, -1.79, -0.69], [0.64, -0.64, -2.0]]}]}, "ground_state": {"method": "r²SCAN", "program": "dft", "energy_above_hull_meV_per_atom": 49, "magnetic_order": "none"}, "notes_on_the_results": {"notes": ["The remaining notes are on the crystal's structure and ground state.", "The crystal lies 49 meV per atom above another structure of this formula, one from our own calculations in space group C2/m."]}, "run_times": {"this_property": ["HSE06 single point (14 atoms, 32 k-points): 14 s on 16 vCPUs (AMD EPYC).", "HSE06 DFPT permittivity and Born charges with their ground state (14 atoms, 32 k-points, further k-points of its own for the field's response): 35 s on 16 vCPUs (AMD EPYC).", "Together these used 13 vCPU-minutes."]}}